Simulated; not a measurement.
{"formula": "ThCo9Si2", "space_group": "I4_1/amd", "property": "magnetic moments under pressure", "method": {"name": "r²SCAN, from cells of slightly less and more volume with the shape and atoms relaxed, at 0 K", "program": "dft", "known_error": "In our tests of r²SCAN on three strongly magnetic metals, the net moment's fall with pressure was within 12% of the measured one in two of them, but three times too small in YFe₂, and in 29 crystals whose d ln m/d ln V was 1 or more, another meta-GGA found no magnetic order in half, and typically differed by a factor of two in the rest."}, "notes": ["The values leave out spin–orbit coupling.", "The remaining notes are on the crystal's structure and ground state.", "r²SCAN puts the magnetic metals Cr, Fe and Co too low in energy beside many of their compounds, so one that has been made can seem unstable, most of all where that element is among its competing phases.", "r²SCAN can give a metal moments that are too large, or that the real one lacks, and can choose the wrong order."], "caution": "Some of these results are doubtful; see the notes after them.", "values": {"log_moment_slope_with_log_volume": 1.23, "hydrostatic_bulk_modulus_GPa": 159}, "structure": {"origin_choice": 2, "cell": {"a": 9.567, "c": 6.58}, "sites": [["Th", "4a", 0, 0.75, 0.125], ["Co", "4b", 0, 0.25, 0.375], ["Co", "32i", 0.1225, 0.0406, 0.1944], ["Si", "8d", 0, 0, 0.5]], "relaxed_in": "r²SCAN", "starting_structure": "a calculated one from the Materials Project"}, "ground_state": {"method": "r²SCAN", "program": "dft", "energy_above_hull_meV_per_atom": 82, "magnetic_order": "ferromagnetic"}, "notes_on_the_results": {"notes": ["With 2% less and more volume (steps of 0.02 in ln V), and the shape and atoms relaxed, in the same magnetic order, the pressure changes by +3.11 and −3.25 GPa, which is a bulk modulus of 159 GPa. Each 1% of volume changes a by 0.25% and c by 0.50%.", "The integral of the spin density's size, which is 1.34 μB per atom, changes by −2.78% when squeezed and by +2.15% when stretched, so d ln m/d ln V is 1.23. The net moment changes by −0.404 and +0.256 μB per formula unit.", "Its elastic constants didn't settle whether the structure is mechanically stable, and these results are for it with its symmetry kept."]}, "run_times": {"this_property": ["r²SCAN relaxation in a fixed cell, 7 runs (24 atoms, 320 k-points, spin-polarised): from 41 s (1 step) to 2.2 min (3 steps) on 16 vCPUs (Intel Xeon), summing to 9.2 min."]}}